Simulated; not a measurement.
{"material": "bilayer MoSe₂", "family": "van der Waals bilayers", "design": {"layer": "MoSe2"}, "joint": "bilayer MoSe₂", "method": "Two layers in vacuum, at 0 K, with their atoms and lattice relaxed in r²SCAN+rVV10 (PAW, 500 eV, and 700 eV for the lattice). They are also pressed up to 1.2 Å closer and relaxed again, and the lower minimum is kept. Stiffnesses are those between the layers' centres of mass, with each plane of atoms free to move as a whole, and that for shear is the mean of two directions. The parted layers keep the joint's lattice. Where a crystal has two unlike gaps that alternate, only one is calculated. Band gaps are found on a k-mesh, where any spin–orbit shift is r²SCAN's, and any shift to HSE06 is interpolated from a mesh that may be coarser. Energies and forces have no spin–orbit coupling or dipole correction. No other stacking, magnetic order or charge-density wave is sought.", "check_against_measurements": {"summary": "Against the shear modes of few-layer graphene, hBN and 18 stacks of chalcogenides, measured by Raman scattering or pump and probe, the mean shear stiffness was 38% off in a change between two of them, and it met the check's bar only without Bi₂Te₃ (Zhao et al., 2014), which had been set aside beforehand. It was too low in every case, and by 26 to 62% in the tellurides, among them MnBi₂Te₄ (Bartram et al., 2022), the only magnet or ternary, and one crystal's softer direction was threefold off (Froehlicher et al., 2017). Against breathing modes the normal stiffness was too low in 17 of 20 crystals, and most of its error is from Bi₂Te₃ and MnBi₂Te₄, whose measurements others contradict. The gap was 0.15 Å wider on average than 26 bulk crystals' (Crystallography Open Database), or 0.08 Å without the four whose outermost atoms are pnictogens. The work of separation missed its bar, and at 0.19 J/m² off in a change did no better than predicting none.", "properties": {"shear stiffness": {"bar": "met", "least_change_taken_as_resolved": "40%"}, "normal stiffness": {"bar": "missed, with an error in a change of 76% on all 20 crystals, against a bar of 28%, and 104% for predicting no change", "least_change_taken_as_resolved": "80%"}, "gap between the layers": {"bar": "missed, with an error in a change of 0.33 Å, against a bar of 0.15, and 0.64 for predicting no change", "least_change_taken_as_resolved": "0.35 Å"}}, "failed": {"work of separation": "an error in a change of 0.19 J/m², against a bar of 0.10 and 0.19 for predicting no change"}}, "start": "The layers began as they lie in a crystal whose cell was measured (the Crystallography Open Database's entry 2310945; James and Lavik, Acta Crystallographica 16, 1183, 1963). Their gap began at 3.23 Å. Once relaxed, they were pressed 1.2 Å closer and relaxed again, which led to the same energy, within 0.002 J/m².", "spins": "The calculation has no spin polarisation.", "k_mesh": [19, 19], "values": {"normal_stiffness_GPa_per_nm": 70.4, "breathing_mode_per_cm": 29.8, "breathing_mode_share_of_rigid_motion": 1.0, "shear_stiffness_GPa_per_nm": 23.6, "shear_modes_per_cm": [17.3, 17.3], "gap_between_outermost_nuclei_angstrom": 3.245, "nearest_atoms": "Se–Se", "nearest_distance_angstrom": 3.76, "work_of_separation_J_per_m2": 0.353, "rigid_pull_angstrom_and_J_per_m2": [[-0.358, 0.0683], [-0.178, 0.0138], [0.002, 0.0], [0.182, 0.0097], [0.362, 0.032], [0.542, 0.06], [0.722, 0.0895], [0.902, 0.1183], [1.082, 0.1451]], "one_layer_as_it_lies_in_the_joint": {"method": "HSE06 plus r²SCAN's spin–orbit shift", "band_gap_eV": 1.81}, "bilayer": {"method": "HSE06 plus r²SCAN's spin–orbit shift", "band_gap_eV": 1.73}}, "structure_before_relaxing": {"lattice_angstrom": [[3.288, 0.0, 0.0], [-1.644, 2.8475, 0.0], [0.0, 0.0, 25.92]], "symbols": ["Mo", "Se", "Se", "Mo", "Se", "Se"], "positions_angstrom": [[0.0, 1.898, 9.735], [1.644, 0.949, 11.347], [1.644, 0.949, 8.122], [1.644, 0.949, 16.185], [0.0, 1.898, 14.572], [0.0, 1.898, 17.798]], "layer": [0, 0, 0, 1, 1, 1]}, "structure": {"lattice_angstrom": [[3.3043, 0.0, 0.0], [-1.6522, 2.8616, 0.0], [0.0, 0.0, 25.92]], "symbols": ["Mo", "Se", "Se", "Mo", "Se", "Se"], "positions_angstrom": [[0.0, 1.908, 9.679], [1.652, 0.954, 11.337], [1.652, 0.954, 8.022], [1.652, 0.954, 16.239], [0.0, 1.908, 14.581], [0.0, 1.908, 17.896]], "layer": [0, 0, 0, 1, 1, 1]}, "run_times": ["r²SCAN+rVV10 relaxation of the lattice in the DFT code, 2 runs (6 atoms): 58 to 91 s each on 4 vCPUs (AMD EPYC).", "r²SCAN+rVV10 relaxation, 3 runs (3 to 6 atoms): 8 to 30 s each on 4 vCPUs (AMD EPYC).", "r²SCAN+rVV10 single points, 6 runs (6 atoms): 47 to 290 s each on 4 vCPUs (AMD EPYC).", "r²SCAN+rVV10 band edges, 4 runs (3 to 6 atoms): 3 to 5 s each on 16 vCPUs (AMD EPYC, Intel Xeon).", "r²SCAN spin–orbit band edges, 2 runs (3 to 6 atoms): 13 to 43 s each on 16 vCPUs (AMD EPYC, Intel Xeon).", "HSE06 band edges, 2 runs (3 to 6 atoms): 7 to 11 s each on 16 vCPUs (AMD EPYC)."]}